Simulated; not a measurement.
{"formula": "BaSnS2", "space_group": "P2_1/c", "property": "the band gap in the modified Becke–Johnson potential, a semilocal stand-in for a hybrid", "method": {"name": "the mBJ potential, starting from the crystal as relaxed in r²SCAN+rVV10", "program": "VASP 6.6.1", "run_in": "mBJ", "in_general": "Tran and Blaha's potential (2009) is made for gaps. It is self-consistent on the ground state's structure and magnetic order, without spin–orbit coupling. In our tests against measured gaps, it erred by 0.2 eV without bias for 29 common s–p semiconductors, where r²SCAN was 0.55 too low. mBJ averaged 0.7 too low for wide-gap insulators, 0.4 for empty d shells and 1.3 for copper(I). Open d shells can be far off. VASP gives the potential and its levels, and our own scripts find the band edges.", "caveats": ["The authors of mBJ fitted its two parameters to the measured band gaps of 23 solids, and this crystal may have been among them."]}, "structure": {"cell": {"a": 6.102, "b": 12.155, "c": 6.262, "beta": 97.26}, "sites": [["Ba", "4e", 0.063, 0.1188, 0.2594], ["Sn", "4e", 0.4527, 0.6317, 0.6979], ["S", "4e", 0.1311, 0.125, 0.7669], ["S", "4e", 0.4221, 0.6605, 0.1061]], "relaxed_in": "r²SCAN+rVV10", "starting_structure": "a measured one from the Crystallography Open Database"}, "values": {"band_gap_in_mBJ_in_eV": 2.25, "excess_of_the_least_direct_gap_over_the_band_gap_in_mBJ_in_eV": 0.13}, "notes_on_the_results": {"notes": ["Band gap in mBJ, by VASP, on the structure that r²SCAN+rVV10 gave: 2.25 eV, indirect, from a point near k = (0.47, 0, −0.36) to the zone-boundary point k = (0.5, 0, 0). The least direct gap is 2.39 eV, at a point near k = (0.53, 0, −0.37). Here k is in the reciprocal axes of the conventional cell.", "The potential's strength c, which follows from the cell's mean of |∇ρ|/ρ, is 1.24. Becke and Johnson's own potential has c = 1.", "Band gap in r²SCAN+rVV10 itself, by our DFT code in the ground state: 2.02 eV, indirect, from a point near k = (0.46, 0, −0.36) to the zone-boundary point k = (0.5, 0, 0)."]}, "run_times": {"this_calculation": ["VASP, mBJ ground state and band-edge search (16 atoms, 20 k-points): 13 min on 16 vCPUs (AMD EPYC)."]}}